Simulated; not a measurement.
{"formula": "LaPdPtAl", "space_group": "R3m", "property": "optical response and colour of a metal", "method": {"name": "r²SCAN", "program": "dft", "known_error": "In our tests on 21 metals, its reflectance near 633 nm missed the measured one by 4 percentage points in the median, but by 19 to 28 in copper, TiN and AuAl₂, and in an earlier test by 38 in VN."}, "notes": ["The spectrum is that of independent particles, without local fields or spin–orbit coupling. The free electrons' damping isn't calculated, but taken as 0.1 eV. The transitions between bands are smeared by 0.1 eV, and their lifetimes, which would smooth peaks and dips, are left out.", "A reflectance is a flat surface's at normal incidence, and the colour is that of its mirror reflection in daylight. They and ε are means over polarisations. The film is free-standing and has that mean ε, and the sunlight is AM1.5G. The sphere is far smaller than the wavelength, and a value for a range is a mean over photon energy. The dip is the lowest clear local minimum from 390 to 750 nm, and its place is only rough.", "r²SCAN misplaces the f levels of La, so the transitions from or to them are unreliable.", "The lowest plasmon is taken as the first energy at which ε₁ rises through zero with an ε₂ under 2, or under 5 if that zero is sharp. The strongest peak of energy loss can lie far higher. Over 8 eV ε₁ often grazes zero, so the plasmon can be many eV wide, and another zero could have counted. Its energy hasn't been tested against measurement."], "values": {"unscreened_plasma_energy_of_free_electrons_eV": 5.07, "least_unscreened_plasma_energy_over_polarisations_eV": 4.0, "polarisation_of_plasmon_and_onset": "across c", "lowest_plasmon_eV": 12.11, "interband_onset_eV": null, "reflectance_percent": {"450 nm": 48, "550 nm": 46, "633 nm": 59, "650 nm": 59}, "permittivity_at_633_nm": {"ε1": -5.7, "ε2": 13}, "dip_in_reflectance": {"wavelength_nm": 520, "reflectance_percent": 38}, "interband_ε2": {"0.5 eV": 65, "0.75 eV": 53, "1 eV": 26, "1.25 eV": 19, "1.5 eV": 20, "2 eV": 12, "3 eV": 12, "5 eV": 6.6}, "plasmonic_quality_−ε1/ε2_at_633_nm": 0.46, "colour_CIELAB": {"L*": 75, "a*": 13, "b*": 2, "C*": 13}, "sunlight_absorbed_by_an_opaque_piece_percent": 39, "daylight_through_a_10_nm_film_percent": 40, "width_of_hyperbolic_range_eV": 0.0, "absorption_of_a_small_sphere_in_water_um2_per_um3": {"400 to 700 nm": 20, "700 to 1350 nm": 6.0}, "mean_interband_ε2_from_800_to_2500_nm": 35}, "structure": {"cell": {"a": 4.352, "c": 15.267}, "sites": [["La", "3a", 0, 0, 0], ["Pd", "3a", 0, 0, 0.2085], ["Pt", "3a", 0, 0, 0.7911], ["Al", "3a", 0, 0, 0.4941]], "relaxed_in": "r²SCAN", "starting_structure": "a calculated one from the Alexandria database"}, "ground_state": {"method": "r²SCAN", "program": "dft", "energy_above_hull_meV_per_atom": 31, "magnetic_order": "none"}, "notes_on_the_results": {"notes": ["The free electrons' plasma energy is 5.07 eV (5.5 across c and 4.0 along c). The plasmon is given for light polarised across c, where the crystal conducts best. That polarisation's ε₁ first rises through zero at 2.35 eV, but with an ε₂ of 9.0 that is too damped to count as a plasmon. The lowest zero that is sharp, or has little loss, is the plasmon at 12.11 eV.", "Up to 8 eV, the mean ε₂ of the transitions between bands has local peaks of 69 at 0.6 eV, 13 at 2.7 eV and 7.2 at 5.2 eV. For light polarised across c, the ε₂ of the transitions between bands is already over 1 at 0.3 eV, the lowest energy that is looked at, so no onset is given. A clear window, in which it stays under 1 just above the plasmon, is looked for only where the plasmon lies under 5 eV.", "At 633 nm, by axis, ε is −9.0 + 12i across c and 0.79 + 14i along c. Depending on the polarisation, it reflects 65% across c and 47% along c, a contrast of 18 points.", "Between 0.5 and 5 eV, a small sphere of it in water absorbs with its most prominent peak at 2.25 eV, where its cross-section for each volume is 28 μm² per μm³ and ε is −2.9 + 8.2i for the polarisation that absorbs most. By 5 eV that cross-section has risen further, to 60. The sphere's plasmon needs ε₁ near −3.5 and a small ε₂.", "From 6.44 eV to 7.57 eV, ε₁ is negative for one polarisation and positive for another, and that is the widest of several such stretches. But to count as hyperbolic it has to be larger in size than ε₂ in both, and no such range is 0.05 eV wide. Within that stretch it comes nearest at 6.65 eV, where ε is −1.1 + 3.5i across c and 1.1 + 3.3i along c."]}, "run_times": {"this_property": ["r²SCAN single point with independent-particle optics (4 atoms, 700 k-points, 175-point k-mesh for the optics, 73 bands, k·p interpolation between the k-points): 50 s on 4 vCPUs (AMD EPYC)."]}}